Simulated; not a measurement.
{"property": "core-level binding energies and their shifts (XPS)", "surface": "dried amorphous SiO₂, with strained, exposed Si and 1.4 free OH per nm²", "species": "Hf(NEtMe)4 (tetrakis(ethylmethylamido)hafnium), adsorbed whole. Its Hf is bonded to 1 O of the surface; 2 of its N are each bonded to 1 Si of the surface.", "structure_from": "r²SCAN+rVV10 in our DFT code relaxed it, after a search with a learned potential. It's the lowest structure found in which the adsorbate stays whole, but the search also met a lower product of a reaction.", "series": ["Core levels after adsorption of compounds of Hf on dried amorphous SiO₂, with strained, exposed Si and 1.4 free OH per nm², changing the ligands", "Core levels after adsorption of Hf(NEtMe)4 on amorphous SiO₂, changing how the surface is ended"], "slab": "The slab was cut from a glass that the learned potential PET-MAD-S 1.6 quenched from the melt, and that r²SCAN+rVV10 relaxed to zero stress. Its lower part is held, and the cut bonds there are capped with H or OH. That potential chose which silanols to condense, and annealed the top, and r²SCAN+rVV10 then chose among several forms. Here its cell has 58 O, 29 Si, 40 H, Hf, 12 C and 4 N in all, on 1.45 nm², which makes 0.69 of the added species per nm². This is one patch of 1.5 nm² of one glass, whose sites differ from each other and from other patches'. It has strained small rings, and hollows about 5 Å deep. Its two silanols are a vicinal pair, with no hydrogen bond. One top Si is strongly flattened, and may be unusually reactive. The clean face is metastable, as a rearranged form of a slab of 95 atoms lies about 2.4 eV lower in r²SCAN+rVV10.", "definition": "A binding energy is the energy that takes one electron out of that atom's core shell, with the other electrons relaxed and the nuclei held, as in the main line of an X-ray photoelectron spectrum (XPS). It counts from the clean face's vacuum level, with the substrate's own lines held where they are on the clean face, as spectra are aligned in practice. A measured spectrum counts from the sample's Fermi level, and so lies several eV lower, so it's the distances between the lines here, the substrate's included, that compare with one. A shift is this line less the other, so that a positive one is a higher binding energy. Its initial-state part is the change in the depth of the shell's Kohn–Sham level without a hole, and its final-state part is the rest, which is negative where the hole is better screened. Satellites, multiplets and vibrations are left out.", "method": "Plane-wave PAW DFT in VASP 6.6.1, in r²SCAN, HSE06 and PBEsol, all on that one structure, with a cutoff of 450 eV, real-space projectors, Gaussian smearing of 0.05 eV, the Γ point, and the Coulomb kernel cut off across the vacuum. The PAW files are O, Si_GW, H, Hf_sv_GW, C and N_GW. Each energy is the difference of two self-consistent total energies, with and without the hole (ΔSCF). The hole is spherical and has no spin, and the rest of the core is frozen. The runs have no spin. The electron leaves the slab. Our own classical correction turns the thin slab, with a hole in every cell, into a thick solid with one hole. It treats the hole as a charge in a layered dielectric (after Komsa and Pasquarello, Phys. Rev. Lett. 110, 095505, 2013), whose permittivity is the slab's own answer to a field in r²SCAN. With a hole the bands' fillings are held, with few or no empty bands, so VASP's warnings of too few bands and of their order are expected. The energy is minimised until a step gains under 3 meV, or for at most 16 steps (twice, if those still gain over 30), in PBEsol from the ground state's orbitals, and then in each other functional from the last one's. That aims at the state which grows out of the ground state, though where the hole pulls an empty level down, electrons can drift into it. Charges are Bader's, from critic2, and count the hole's own. They're only a rough guide to a shift, since a hole makes its atom's basin swell, and the border between two atoms of one element moves easily. So a species' gain of Bader electrons overstates what the hole draws from the slab, most of all where its atom is bonded to the surface. A bond here is a distance within about 0.4 Å of the sum of two covalent radii.", "scale": "The calculation gives only differences, so each functional is made to match one measured line of each element, which no shift depends on: Hf 4f7/2 at 14.2 eV from the Fermi level in hafnium (as given by the X-Ray Data Booklet), with HSE06 made to match r²SCAN on HfCl4 gas instead; N 1s at 405.52 eV in NH3 gas (as given by Jana and Herbert, 2023); C 1s at 290.84 eV in CH4 gas (as given by Wang and Chong, 2025); Si 2p3/2 at 107.1 eV in SiH4 gas (our estimate from the 107.3 eV that Ozaki et al., 2016 give for Si 2p, which we take for the doublet's centre); O 1s at 539.9 eV in H2O gas (as given by Ozaki et al., 2016). ", "known_errors": "Our lab check was on OH, water and small molecules on oxides, half of them on TiO₂. r²SCAN missed 14 measured shifts between two lines of one element in one sample by 0.30 eV on average, or 11% of their mean size (HSE06 by 0.31 eV and PBEsol by 0.29 eV), and by 1.1 at most, and had the right sign in 14 of the 14 of 0.2 eV or more. It missed 4 distances between lines of unlike elements by 0.34 eV on average, or 0.16% (HSE06 by 0.26 eV and PBEsol by 0.53 eV), and by 0.5 at most. That met our own marks. It had no case like this one, with such a species on this sort of substrate, so these values' errors may be larger. A transition metal's own line in a compound is less sure: r²SCAN missed 6 measured shifts of Ti, Cr, Fe and Co between gases by 0.45 eV on average, or 18% (HSE06 by 0.30 eV). The scale of Hf is set in a metallic crystal, and carries over to other materials less well. On such scales r²SCAN's binding energies of gases were off from measurements by -0.1 to +0.1 eV for Sn, -1.2 to -0.3 eV for Ti, -1.1 to -0.3 eV for Cr, +0.3 to +0.4 eV for Fe and +0.2 to +0.9 eV for Co (at most 0.3%), and no other element was tested. A distance between such a line and another element's has that error too, and shifts between like compounds should be surer. On the molecules by which we chose the PAW files, r²SCAN's shifts differed on average from those of all-electron PySCF, whose whole core relaxes, by 0.04 eV for Hf (2%; 3 molecules; 0.25 eV in the final-state part alone), 0.04 eV for N (1%; 8 molecules; 0.02 eV in the final-state part alone), 0.05 eV for C (1%; 10 molecules; 0.03 eV in the final-state part alone), 0.18 eV for Si (7%; 6 molecules; 0.11 eV in the final-state part alone) and 0.03 eV for O (2%; 8 molecules; 0.05 eV in the final-state part alone). In tests on a few insulators and semiconductors, a line moved by 0.03 eV on average and 0.16 at most with the holes twice as far apart, at the same coverage (21 holes, in PBEsol); by 0.03 eV on average and 0.10 at most with a thicker slab (9 holes, in PBEsol); by 0.01 eV on average and 0.08 at most with a finer k-mesh (15 holes, in PBEsol); by 0.03 eV on average and 0.13 at most with a cutoff of 600 eV and exact projectors (9 holes, in r²SCAN). Between our thin slabs of one compound, the distance of the substrate's own lines from each other varies by up to about 0.4 eV (0.7 in SrTiO₃). No shift of a surface species from a free molecule was checked against measurements, and such a one also has the error of the face's vacuum level. The lines are for this coverage, and include the field of the species in the other cells. In three PBEsol tests outside metals, a quarter of the coverage moved a line by 0.14 to 0.37 eV, or 14 to 27% of the species' change to the vacuum level. A line also depends on its structure: bonds 0.02 Å shorter moved one molecule's Hf 4f by 0.22 eV.", "substrate": {"about": "Its own lines are of a hole on one atom near the clean slab's middle, which is only 5 Å under its outermost atoms, moved by their initial-state shifts to the mean of that element's atoms there.", "binding_energy_eV": {"Si 2p3/2": {"r²SCAN": 108.81, "HSE06": 108.85, "PBEsol": 108.57}, "O 1s": {"r²SCAN": 538.17, "HSE06": 538.16, "PBEsol": 538.18}}, "standard_deviation_of_those_atoms'_levels_in_r²SCAN_eV": {"Si": 0.18, "O": 0.16}, "electronic_permittivity_in_the_slab's_middle_in_r²SCAN": 2.3, "change_of_the_vacuum_level_from_the_clean_face's_in_r²SCAN_eV": -1.65}, "lines": [{"line": "Hf 4f7/2", "atom": "Hf1", "which_is": "Hf in Hf(NEtMe)4, bonded to 4 N, and to O of the surface", "atoms_like_it_with_itself": 1, "bond_lengths_ang": {"N": [2.02, 2.02, 2.31, 2.39], "surface O": [2.05]}, "height_over_the_clean_face's_outermost_heavy_atom_ang": 1.4, "binding_energy_eV": {"r²SCAN": 22.09, "HSE06": 22.12, "PBEsol": 21.75}, "shifts": [{"from": "free Hf(NEtMe)4's Hf bonded to 4 N", "eV": {"r²SCAN": 1.96, "HSE06": 2.0, "PBEsol": 1.89}, "initial-state_part_in_r²SCAN_eV": 2.55, "final-state_part_in_r²SCAN_eV": -0.59}], "in_r²SCAN": {"bader_charge_without_and_with_the_hole_e": [2.38, 2.38], "species'_gain_of_bader_electrons_with_the_hole": 0.21, "correction_for_the_hole's_images_already_included_eV": 2.5}}, {"line": "N 1s", "atom": "N2", "which_is": "N in Hf(NEtMe)4, bonded to 2 C and Hf, and to Si of the surface", "atoms_like_it_with_itself": 2, "bond_lengths_ang": {"C": [1.49, 1.5], "Hf": [2.39], "surface Si": [1.89]}, "height_over_the_clean_face's_outermost_heavy_atom_ang": 0.8, "binding_energy_eV": {"r²SCAN": 404.86, "HSE06": 404.97, "PBEsol": 405.0}, "shifts": [{"from": "free Hf(NEtMe)4's N bonded to 2 C and Hf", "eV": {"r²SCAN": 2.12, "HSE06": 2.17, "PBEsol": 2.07}, "initial-state_part_in_r²SCAN_eV": 2.71, "final-state_part_in_r²SCAN_eV": -0.59}], "in_r²SCAN": {"bader_charge_without_and_with_the_hole_e": [-1.45, -1.28], "species'_gain_of_bader_electrons_with_the_hole": 0.17, "range_of_the_like_atoms'_initial-state_shifts_from_this_one_eV": [0.0, 0.12], "correction_for_the_hole's_images_already_included_eV": 2.45}}, {"line": "C 1s", "atom": "C3", "which_is": "C in Hf(NEtMe)4, bonded to 3 H and N", "atoms_like_it_with_itself": 4, "bond_lengths_ang": {"H": [1.09, 1.1, 1.1], "N": [1.45]}, "height_over_the_clean_face's_outermost_heavy_atom_ang": 2.1, "binding_energy_eV": {"r²SCAN": 291.6, "HSE06": 291.65, "PBEsol": 291.54}, "shifts": [{"from": "free Hf(NEtMe)4's C bonded to 3 H and N (the mean of 4 such atoms, at 290.79 eV in r²SCAN, which lie from 290.73 to 290.92)", "eV": {"r²SCAN": 0.82, "HSE06": 0.83, "PBEsol": 0.78}, "initial-state_part_in_r²SCAN_eV": 1.38, "final-state_part_in_r²SCAN_eV": -0.56}], "in_r²SCAN": {"bader_charge_without_and_with_the_hole_e": [0.43, -0.74], "species'_gain_of_bader_electrons_with_the_hole": 0.11, "range_of_the_like_atoms'_initial-state_shifts_from_this_one_eV": [-0.17, 0.34], "correction_for_the_hole's_images_already_included_eV": 2.52}}, {"line": "N 1s", "atom": "N4", "which_is": "N in Hf(NEtMe)4, bonded to 2 C and Hf", "atoms_like_it_with_itself": 2, "bond_lengths_ang": {"C": [1.45, 1.46], "Hf": [2.02]}, "height_over_the_clean_face's_outermost_heavy_atom_ang": 2.3, "binding_energy_eV": {"r²SCAN": 404.16, "HSE06": 404.23, "PBEsol": 404.3}, "shifts": [{"from": "free Hf(NEtMe)4's N bonded to 2 C and Hf", "eV": {"r²SCAN": 1.4, "HSE06": 1.41, "PBEsol": 1.35}, "initial-state_part_in_r²SCAN_eV": 2.01, "final-state_part_in_r²SCAN_eV": -0.61}], "in_r²SCAN": {"bader_charge_without_and_with_the_hole_e": [-1.31, -1.2], "species'_gain_of_bader_electrons_with_the_hole": 0.13, "correction_for_the_hole's_images_already_included_eV": 2.54}}, {"line": "C 1s", "atom": "C5", "which_is": "C in Hf(NEtMe)4, bonded to 2 H, N and C", "atoms_like_it_with_itself": 3, "bond_lengths_ang": {"H": [1.09, 1.1], "N": [1.47], "C": [1.52]}, "height_over_the_clean_face's_outermost_heavy_atom_ang": 2.2, "binding_energy_eV": {"r²SCAN": 291.73, "HSE06": 291.79, "PBEsol": 291.72}, "shifts": [{"from": "free Hf(NEtMe)4's C bonded to 2 H, N and C", "eV": {"r²SCAN": 0.92, "HSE06": 0.93, "PBEsol": 0.88}, "initial-state_part_in_r²SCAN_eV": 1.6, "final-state_part_in_r²SCAN_eV": -0.68}], "in_r²SCAN": {"bader_charge_without_and_with_the_hole_e": [0.4, -0.76], "species'_gain_of_bader_electrons_with_the_hole": 0.1, "range_of_the_like_atoms'_initial-state_shifts_from_this_one_eV": [-0.25, 0.05], "correction_for_the_hole's_images_already_included_eV": 2.53}}, {"line": "C 1s", "atom": "C6", "which_is": "C in Hf(NEtMe)4, bonded to 2 H, N and C", "atoms_like_it_with_itself": 1, "bond_lengths_ang": {"H": [1.1, 1.1], "N": [1.46], "C": [1.53]}, "height_over_the_clean_face's_outermost_heavy_atom_ang": 3.5, "binding_energy_eV": {"r²SCAN": 292.17, "HSE06": 292.22, "PBEsol": 292.14}, "shifts": [{"from": "free Hf(NEtMe)4's C bonded to 2 H, N and C", "eV": {"r²SCAN": 1.34, "HSE06": 1.36, "PBEsol": 1.3}, "initial-state_part_in_r²SCAN_eV": 2.02, "final-state_part_in_r²SCAN_eV": -0.68}], "in_r²SCAN": {"bader_charge_without_and_with_the_hole_e": [0.39, -0.75], "species'_gain_of_bader_electrons_with_the_hole": 0.12, "correction_for_the_hole's_images_already_included_eV": 2.61}}, {"line": "C 1s", "atom": "C7", "which_is": "C in Hf(NEtMe)4, bonded to 3 H and C", "atoms_like_it_with_itself": 4, "bond_lengths_ang": {"H": [1.09, 1.09, 1.09], "C": [1.52]}, "height_over_the_clean_face's_outermost_heavy_atom_ang": 2.7, "binding_energy_eV": {"r²SCAN": 290.98, "HSE06": 291.01, "PBEsol": 290.97}, "shifts": [{"from": "free Hf(NEtMe)4's C bonded to 3 H and C", "eV": {"r²SCAN": 0.87, "HSE06": 0.89, "PBEsol": 0.86}, "initial-state_part_in_r²SCAN_eV": 1.46, "final-state_part_in_r²SCAN_eV": -0.59}], "in_r²SCAN": {"bader_charge_without_and_with_the_hole_e": [-0.04, -1.1], "species'_gain_of_bader_electrons_with_the_hole": 0.1, "range_of_the_like_atoms'_initial-state_shifts_from_this_one_eV": [-0.34, 0.41], "correction_for_the_hole's_images_already_included_eV": 2.56}}, {"line": "Si 2p3/2", "atom": "Si8", "which_is": "surface Si bonded to 4 O, and to N of the species", "atoms_like_it_with_itself": 1, "bond_lengths_ang": {"O": [1.68, 1.68, 1.74, 1.79], "species N": [1.89]}, "height_over_the_clean_face's_outermost_heavy_atom_ang": -1.0, "binding_energy_eV": {"r²SCAN": 108.45, "HSE06": 108.53, "PBEsol": 108.22}, "shifts": [{"from": "the substrate's own line", "eV": {"r²SCAN": -0.36, "HSE06": -0.32, "PBEsol": -0.35}, "initial-state_part_in_r²SCAN_eV": 0.18, "final-state_part_in_r²SCAN_eV": -0.54}], "in_r²SCAN": {"bader_charge_without_and_with_the_hole_e": [3.19, 3.22], "correction_for_the_hole's_images_already_included_eV": 2.37}}, {"line": "Si 2p3/2", "atom": "Si9", "which_is": "surface Si bonded to 4 O, and to N of the species", "atoms_like_it_with_itself": 1, "bond_lengths_ang": {"O": [1.67, 1.7, 1.72, 1.95], "species N": [1.84]}, "height_over_the_clean_face's_outermost_heavy_atom_ang": -1.4, "binding_energy_eV": {"r²SCAN": 108.94, "HSE06": 109.03, "PBEsol": 108.68}, "shifts": [{"from": "the substrate's own line", "eV": {"r²SCAN": 0.13, "HSE06": 0.18, "PBEsol": 0.1}, "initial-state_part_in_r²SCAN_eV": 0.65, "final-state_part_in_r²SCAN_eV": -0.52}], "in_r²SCAN": {"bader_charge_without_and_with_the_hole_e": [3.19, 3.23], "correction_for_the_hole's_images_already_included_eV": 2.34}}, {"line": "O 1s", "atom": "O10", "which_is": "surface O bonded to 2 Si, and to Hf of the species", "atoms_like_it_with_itself": 1, "bond_lengths_ang": {"Si": [1.68, 1.95], "species Hf": [2.05]}, "height_over_the_clean_face's_outermost_heavy_atom_ang": -0.6, "binding_energy_eV": {"r²SCAN": 537.0, "HSE06": 537.02, "PBEsol": 537.07}, "shifts": [{"from": "the substrate's own line", "eV": {"r²SCAN": -1.17, "HSE06": -1.14, "PBEsol": -1.1}, "initial-state_part_in_r²SCAN_eV": -0.27, "final-state_part_in_r²SCAN_eV": -0.9}], "in_r²SCAN": {"bader_charge_without_and_with_the_hole_e": [-1.51, -0.9], "correction_for_the_hole's_images_already_included_eV": 2.38}}], "agreement_of_the_functionals": {"shifts_whose_sign_they_agree_on": 10, "shifts_whose_sign_they_disagree_on": 0, "their_mean_span": "0.06 eV, or 6% of the shifts' mean size"}, "clean_face's_top_atoms'_binding_energies_in_r²SCAN_eV": ["O bonded to H and Si, 0.3 Å deep: 538.64", "Si bonded to 4 O, 1.1 Å deep: 109.34", "O bonded to 2 Si, 1.6 Å deep: 537.91"], "structure": {"about": "In Å, with z along the outward normal. The atoms with lines are numbered, and the rest of the species and the slab's nearest atoms follow.", "cell_ang": [[12.048, 0.0, 0.0], [-0.184, 12.041, 0.0], [0.0, 0.0, 26.0]], "atoms": ["Hf1 0.00 0.00 0.00", "N2 -1.77 1.50 -0.57", "C3 -2.29 -2.11 0.71", "N4 -1.05 -1.41 0.99", "C5 1.84 2.28 0.85", "C6 -0.31 -1.99 2.10", "C7 3.27 2.30 1.36", "Si8 -1.17 1.38 -2.36", "Si9 1.04 -1.16 -2.76", "O10 0.16 0.41 -2.00", "C -1.04 -1.94 3.44", "H -1.38 -0.92 3.66", "H -1.90 -2.59 3.45", "H -0.37 -2.26 4.25", "H -0.07 -3.04 1.87", "H 0.66 -1.49 2.19", "H -2.76 -1.74 -0.20", "H -2.12 -3.19 0.58", "H -3.02 -1.98 1.53", "N 1.05 1.13 1.31", "C 0.98 1.07 2.76", "H 3.83 1.42 1.04", "H 3.31 2.35 2.45", "H 3.77 3.19 0.97", "H 1.34 3.20 1.18", "H 1.84 2.31 -0.25", "H 1.92 0.71 3.21", "H 0.18 0.42 3.09", "H 0.78 2.07 3.17", "C 0.92 -3.68 -0.72", "C 1.98 -2.62 -0.51", "N 1.65 -1.25 -1.03", "C 2.91 -0.46 -0.97", "H 0.84 -3.95 -1.77", "H -0.06 -3.37 -0.36", "H 1.22 -4.58 -0.17", "H 2.19 -2.49 0.56", "H 2.91 -2.94 -0.97", "H 2.74 0.57 -1.28", "H 3.66 -0.90 -1.64", "H 3.30 -0.48 0.05", "C -1.91 2.74 1.64", "C -1.56 2.80 0.16", "C -3.16 1.07 -0.26", "H -1.49 3.62 2.13", "H -1.49 1.86 2.12", "H -2.99 2.75 1.82", "H -0.52 3.08 0.05", "H -2.15 3.58 -0.33", "H -3.85 1.91 -0.42", "H -3.23 0.76 0.79", "H -3.46 0.25 -0.89", "O 1.78 -0.02 -3.74", "O -1.55 1.77 -3.95", "O -0.48 -1.92 -2.73", "O 2.06 -2.42 -3.33", "O -0.28 2.87 -2.18", "O -2.24 -0.04 -2.52", "O -3.34 -2.47 -2.36", "O -1.20 5.32 -1.84", "O 3.60 3.87 -1.42", "H 4.55 3.88 -1.32", "Si -2.09 -1.56 -3.00", "Si -0.86 1.22 -5.28", "O 3.93 -5.56 -1.88", "O -0.54 -0.37 -5.17", "Si -0.09 4.39 -2.61", "H -1.57 6.04 -2.36", "O 0.01 -2.93 -5.19", "Si 3.22 -2.81 -4.39", "O 1.38 4.99 -2.14", "Si 1.93 0.77 -5.14", "O 4.18 -1.55 -4.74", "O 4.22 -4.00 -3.90", "Si 5.08 -4.89 -2.87", "Si -1.10 -1.82 -5.56"]}, "run_times": ["the ground state of a slab in VASP, in PBEsol and then r²SCAN and then HSE06, with its answer to a field (144 atoms): 1,095 s on 16 vCPUs (Intel Xeon).", "a core hole of a slab in VASP, in PBEsol and then r²SCAN and then HSE06, 10 runs (144 atoms): 726 to 1,116 s each on 16 vCPUs (Intel Xeon)."]}